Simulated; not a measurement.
{"formula": "Sc3Cu2Ga3", "space_group": "Cmcm", "property": "relaxed structure and formation energy", "method": {"name": "r²SCAN", "program": "dft", "known_error": "On alloys and other crystals with few anions or none in our tests, it missed measured formation enthalpies by 0.05 eV per atom and volumes by 1.5% on average. Its competing phases and elements may have used any of our builds. Put on one zero, their energies agreed within 0.13 meV per atom in nine of ten, but about one magnetic run in fifty ended in another state."}, "notes": ["A learned potential took the relaxation's first steps, and DFT finished it. No distortion of lower symmetry was looked for, except any that an order of spins or orbitals brings, so the crystal may be unstable against one.", "The hull is built from a list of measured and predicted phases of these elements, in the same method. Most of those were relaxed by a learned potential and then loosely by DFT, which in a few left the potential's cell as it was.", "In our tests the cohesive energies of 22 transition metals missed by 0.4 eV per atom on average, and a compound carries its elements' errors in proportion.", "The states at the Fermi level are averaged over about 0.1 eV.", "A label such as Sc1 counts that element's sites, in the structure's order.", "The formation energy is relative to hcp Sc (ferromagnetic in r²SCAN, unlike the real metal; the moments lower that metal by about 40 meV per Sc atom), fcc Cu and α-Ga.", "Our list of phases has no other structure of this formula, so none was compared."], "structure": {"cell": {"a": 4.114, "b": 9.873, "c": 13.617}, "sites": [["Sc", "4c", 0, 0.143, 0.25], ["Sc", "8f", 0, 0.4127, 0.1095], ["Cu", "8f", 0, 0.2934, 0.6021], ["Ga", "4c", 0, 0.8519, 0.25], ["Ga", "8f", 0, 0.1175, 0.0395]], "relaxed_in": "r²SCAN", "before_relaxation": {"source": "a calculated one from the Alexandria database", "space_group": "Cmcm", "cell": {"a": 4.152, "b": 9.954, "c": 13.675}, "sites": [["Sc", "4c", 0, 0.1454, 0.25], ["Sc", "8f", 0, 0.4144, 0.1096], ["Cu", "8f", 0, 0.2923, 0.6024], ["Ga", "4c", 0, 0.8556, 0.25], ["Ga", "8f", 0, 0.1171, 0.04]]}}, "values": {"formation_energy_eV_per_atom": -0.574, "energy_above_hull_meV_per_atom": 17, "cohesive_energy_eV_per_atom": 4.12, "band_gap_eV": 0.0, "states_at_fermi_level_per_eV_per_atom": 0.46, "unenhanced_sommerfeld_coefficient_mJ_per_K2_per_mol_of_atoms": 1.09, "density_g_per_cm3": 5.66, "volume_Å3_per_atom": 17.28, "magnetic_order": "none", "dimensions_of_bonding": 3, "is_polar": false, "nearest_neighbours_Å": {"Cu–Ga": 2.39, "Sc–Ga": 2.87}, "neighbours": {"Sc1": "5 Ga (1 at 2.87, 2 at 2.88 and 2 at 2.91 Å), 4 Cu at 2.95 Å and 6 Sc (2 at 3.28 and 4 at 3.61 Å)", "Sc2": "7 Ga at 2.87 to 3.07 Å, 4 Cu (3 at 2.90 and 1 at 3.11 Å) and 4 Sc (1 at 3.28, 1 at 3.45 and 2 at 3.61 Å)", "Cu": "4 Ga (2 at 2.39, 1 at 2.47 and 1 at 2.60 Å) and 6 Sc (3 at 2.90, 2 at 2.95 and 1 at 3.11 Å)", "Ga1": "2 Cu at 2.47 Å (109° apart) and 7 Sc (5 at 2.87 and 2 at 2.91 Å)", "Ga2": "3 Cu (2 at 2.39 and 1 at 2.60 Å), 1 Ga at 2.56 Å and 6 Sc at 2.88 to 3.07 Å"}, "shortest_distances_of_other_pairs_Å": {"Cu–Cu": 3.56}, "lowest_mixture_of_other_formulas": [{"formula": "ScCuGa", "space_group": "Imm2", "share_of_atoms": 0.75, "formation_energy_eV_per_atom": -0.561, "structure_is_from": "Alexandria"}, {"formula": "ScGa", "space_group": "Cmcm", "share_of_atoms": 0.25, "formation_energy_eV_per_atom": -0.683, "structure_is_from": "the Materials Project"}], "energy_above_that_mixture_meV_per_atom": 17}, "notes_on_the_results": {"notes": ["The relaxed crystal is itself among the listed phases, one from Alexandria.", "No lower state came from starting with parallel or opposed spins."]}, "run_times": {"relaxation_and_ground_state": ["The learned potential PET-MAD, first guess at the structure, which DFT may not use (16 atoms): 11 s on 4 vCPUs (Intel Xeon).", "r²SCAN single point, 2 runs (16 atoms): 14 s (120 k-points, light settings) and 19 s (40 k-points, spin-polarised) on 4 vCPUs (AMD EPYC).", "r²SCAN single point, 9 runs: from 10 s (16 atoms, 120 k-points, spin-polarised, light settings) to 25 s (32 atoms, 60 k-points, spin-polarised, light settings) on 16 vCPUs (AMD EPYC), summing to 2.5 min.", "r²SCAN relaxation (16 atoms, 160 k-points, 5 steps): 9 s on 16 vCPUs (AMD EPYC).", "r²SCAN single point with band energies (16 atoms, 160 k-points, bands at 169 k-points): 19 s on 16 vCPUs (AMD EPYC).", "Together these used 50 vCPU-minutes."]}}